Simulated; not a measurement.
{"formula": "Gd2CuO4", "space_group": "I4/mmm", "property": "relaxed structure and ground state", "method": {"name": "r²SCAN0", "program": "dft", "in_general": "The crystal is relaxed with density functional theory in a plane-wave PAW code, using r²SCAN0, a hybrid of r²SCAN with a quarter of exact exchange, with spin. DFT starts from a learned potential's guess (PET-MAD or PET-OMat) where that lies near the starting structure, and from the starting structure too where the guess goes far. A few collinear magnetic orders are tried wherever a moment survives, and the relaxation keeps the starting symmetry unless such an order lowers it. All this is at 0 K, for perfectly ordered crystals, without zero-point energy, spin–orbit coupling, a Hubbard U or long-range dispersion forces. Here r²SCAN relaxes each crystal first and searches its magnetic orders. r²SCAN0 then relaxes it again on a coarser k-mesh, and its energy is corrected to the usual mesh by the change that r²SCAN shows between the two. In HSE06, where we tested it, that leaves an error of about 2 meV per atom in an insulator, and up to 20 in a metal. Where both functionals give a crystal no moments and a gap of over 0.15 eV, and r²SCAN shows that the coarser mesh displaces its structure, that is corrected in the same way."}, "structure": {"cell": {"a": 3.874, "c": 11.808}, "sites": [["Gd", "4e", 0, 0, 0.3502], ["Cu", "2a", 0, 0, 0], ["O", "4c", 0, 0.5, 0], ["O", "4d", 0, 0.5, 0.25]], "relaxed_in": "r²SCAN0", "starting_structure": "a calculated one from the Materials Project", "before_relaxation": {"space_group": "I4/mmm", "cell": {"a": 3.881, "c": 11.863}, "sites": [["Gd", "4e", 0, 0, 0.3501], ["Cu", "2a", 0, 0, 0], ["O", "4c", 0, 0.5, 0], ["O", "4d", 0, 0.5, 0.25]]}}, "values": {"volume_Å3_per_atom": 12.66, "density_g_per_cm3": 8.28, "formation_energy_eV_per_atom": -2.928, "band_gap_eV": 4.05, "least_direct_gap_eV": 4.55, "magnetic_order": "antiferromagnetic", "net_spin_moment_μB_per_formula_unit": 0.0, "largest_atomic_spin_moment_μB": 6.89}, "notes_on_the_results": {"notes": ["Relaxed Gd₂CuO₄: space group I4/mmm, 7 atoms in the primitive cell, 12.66 Å³ per atom, 8.28 g/cm³", "Neighbours: Gd has 8 O (4 at 2.27 and 4 at 2.62 Å) [GdO₈ cube]. Cu has 4 O at 1.94 Å [CuO₄ square]. O1 has 2 Cu at 1.94 Å (180° apart) and 4 Gd at 2.62 Å. O2 has 4 Gd at 2.27 Å. The shortest Gd–Cu distance is 3.26 Å, Gd–Gd 3.54 Å and Cu–Cu 3.87 Å.", "Formation energy: −2.928 eV per atom, from hcp Gd (space group P6_3/mmc, antiferromagnetic in the lowest state that our search found in r²SCAN0, unlike the real metal), fcc Cu (space group Fm-3m) and O₂ molecules.", "Magnetism: antiferromagnetic, with no net moment. Cu spins are opposed in all of the Cu–Cu pairs at 3.87 Å and in none at 5.48 Å. Gd spins are parallel out to 3.54 Å, and opposed in half of the Gd–Gd pairs at 3.62 Å and in all at 3.87 Å. The pairs of Cu spins that O bridges at over 140° are Cu–O–Cu at 3.87 Å (180°), all opposed. The moments within atomic spheres, whose radii are about 0.4 of each atom's shortest bond and so grow with it, are Gd ±6.89, Cu ±0.71 μB. r²SCAN searched the magnetic orders from nine collinear starts. r²SCAN0 ran two states with opposed spins, and the lowest was then relaxed in it, as were parallel spins. In r²SCAN0 it lies 263 meV per Gd below them. Only one of the two has a gap, so they may differ in the state of their orbitals and not just in the coupling of their spins. Their moments differ in size, with 0.38 μB on an atom of Cu for parallel spins and 0.71 for opposed, so they may differ in their spin state too. So that difference isn't given as the energy between orders. In r²SCAN itself, the best order with opposed spins lies 27 meV per Gd below parallel spins.", "r²SCAN had relaxed the crystal to 12.75 Å³ per atom.", "Band gap (r²SCAN0): 4.05 eV, indirect. The least direct gap is 4.55 eV. That is in the zone of the magnetic cell, which is twice as large as the crystal's primitive cell and folds its bands. On this structure r²SCAN's gap is 0.31 eV, and its least direct gap is 0.95 eV."]}, "run_times": {"this_calculation": ["r²SCAN single point, 15 runs (spin-polarised): from 19 s (7 atoms, 243 k-points, light settings) to 1.8 min (7 atoms, 1,200 k-points) on 4 vCPUs, summing to 13 min.", "r²SCAN single point, 5 runs (14 atoms, spin-polarised): from 16 s (144 k-points, light settings) to 88 s (200 k-points) on 16 vCPUs, summing to 3.4 min.", "r²SCAN relaxation, 2 runs (spin-polarised, 6 steps): 67 s (7 atoms, 400 k-points) and 2.8 min (14 atoms, 600 k-points) on 16 vCPUs.", "r²SCAN0 single point, 6 runs (spin-polarised): from 54 s (14 atoms, 36 k-points) to 7.8 min (14 atoms, 64 k-points) on 16 vCPUs, summing to 21 min.", "PBEsol+U single point, 6 runs (spin-polarised): from 3 s (7 atoms, 32 k-points) to 10 s (14 atoms, 3×3×3 k-mesh) on 4 vCPUs, summing to 41 s.", "PBEsol+U search for the lowest filling of the orbitals, 3 runs (spin-polarised, light settings): from 5 s (7 atoms, 32 k-points) to 93 s (14 atoms, 3×3×3 k-mesh) on 4 vCPUs (Intel Xeon), summing to 1.8 min.", "r²SCAN0 single point, with its SCF unconverged, 2 runs (7 atoms, 128 k-points, spin-polarised): 41 to 81 s each on 16 vCPUs (AMD EPYC).", "r²SCAN0 relaxation, 2 runs (14 atoms, 64 k-points, spin-polarised, 6 steps): 9.1 to 20 min each on 16 vCPUs.", "r²SCAN single point with band energies, 2 runs (14 atoms, 200 k-points, spin-polarised): 20 s (bands at 135 k-points) and 21 s (bands at 21 k-points) on 16 vCPUs (AMD EPYC).", "r²SCAN0 single point with band energies (14 atoms, 36 k-points, bands at 6 k-points, spin-polarised): 2.1 min on 16 vCPUs (AMD EPYC).", "Together these used 17 vCPU-hours."]}}